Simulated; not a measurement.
{"formula": "Ag2GeS3", "space_group": "Cmc2_1", "property": "relaxed structure and ground state", "method": {"name": "HSEsol", "program": "dft", "in_general": "The crystal is relaxed with density functional theory in a plane-wave PAW code, using HSEsol, a hybrid of PBEsol with a quarter of exact exchange at short range, with spin. DFT starts from a learned potential's guess (PET-MAD or PET-OMat) where that lies near the starting structure, and from the starting structure too where the guess goes far. A few collinear magnetic orders are tried wherever a moment survives, and the relaxation keeps the starting symmetry unless such an order lowers it. All this is at 0 K, for perfectly ordered crystals, without zero-point energy, spin–orbit coupling, a Hubbard U or long-range dispersion forces. Here r²SCAN relaxes each crystal first and searches its magnetic orders. HSEsol then relaxes it again on a coarser k-mesh, and its energy is corrected to the usual mesh by the change that r²SCAN shows between the two. In HSE06, where we tested it, that leaves an error of about 2 meV per atom in an insulator, and up to 20 in a metal. Where both functionals give a crystal no moments and a gap of over 0.15 eV, and r²SCAN shows that the coarser mesh displaces its structure, that is corrected in the same way.", "caveats": ["HSEsol keeps HSE06's screening length, which HSE06's authors chose partly by its agreement with 13 solids' measured band gaps, and this crystal may have been among them."]}, "structure": {"cell": {"a": 11.73, "b": 6.954, "c": 6.381}, "sites": [["Ag", "8b", 0.1557, 0.1496, 0], ["Ge", "4a", 0, 0.3402, 0.472], ["S", "4a", 0, 0.3586, 0.8356], ["S", "8b", 0.1565, 0.1944, 0.3891]], "relaxed_in": "HSEsol", "starting_structure": "a calculated one from the Materials Project", "before_relaxation": {"space_group": "Cmc2_1", "cell": {"a": 11.824, "b": 7.03, "c": 6.446}, "sites": [["Ag", "8b", 0.1554, 0.1498, 0], ["Ge", "4a", 0, 0.3392, 0.4721], ["S", "4a", 0, 0.3598, 0.8358], ["S", "8b", 0.1563, 0.1938, 0.3896]]}}, "values": {"volume_Å3_per_atom": 21.69, "density_g_per_cm3": 4.91, "formation_energy_eV_per_atom": -0.309, "band_gap_eV": 1.64, "least_direct_gap_eV": 1.8, "magnetic_order": "none"}, "notes_on_the_results": {"notes": ["Relaxed Ag₂GeS₃: space group Cmc2_1, 12 atoms in the primitive cell, 21.69 Å³ per atom, 4.91 g/cm³", "Neighbours: Ag has 4 S (2 at 2.50 and 2 at 2.56 Å) [AgS₄ tetrahedron, angles 103 to 116°]. Ge has 4 S (2 at 2.16, 1 at 2.27 and 1 at 2.32 Å) [GeS₄ tetrahedron, angles 106 to 116°]. S1 has 2 Ge at 2.27 and 2.32 Å (116° apart) and 2 Ag at 2.56 Å. S2 has 1 Ge at 2.16 Å and 3 Ag (2 at 2.50 and 1 at 2.56 Å). The shortest Ag–Ag distance is 3.65 Å, Ag–Ge 3.76 Å and Ge–Ge 3.89 Å.", "Formation energy: −0.309 eV per atom, from fcc Ag (space group Fm-3m), Ge (space group Fd-3m) and orthorhombic S₈ (space group Fddd).", "Magnetism: no moments. No lower state with moments came from a search in r²SCAN, or from a start with high spins in HSEsol.", "r²SCAN had relaxed the crystal to 22.36 Å³ per atom.", "Band gap (HSEsol): 1.64 eV, indirect, from a point near k = (1, 0.21, 0) to Γ. The least direct gap is 1.80 eV, at Γ. On this structure r²SCAN's gap is 1.04 eV, and its least direct gap is 1.23 eV. Here k is in the reciprocal axes of the conventional cell."]}, "run_times": {"this_calculation": ["r²SCAN single point, 5 runs (12 atoms): from 15 s (36 k-points) to 37 s (36 k-points, spin-polarised) on 4 vCPUs (Intel Xeon), summing to 2.0 min.", "r²SCAN relaxation (12 atoms, 72 k-points, 6 steps): 10 s on 16 vCPUs (Intel Xeon).", "HSEsol single point, 4 runs (12 atoms, 36 k-points): from 75 s to 2.3 min (spin-polarised) on 16 vCPUs (Intel Xeon), summing to 7.0 min.", "PBEsol+U single point (12 atoms, 3×3×3 k-mesh, spin-polarised): 8 s on 4 vCPUs (Intel Xeon).", "HSEsol relaxation (12 atoms, 36 k-points, 5 steps): 3.7 min on 16 vCPUs (Intel Xeon).", "r²SCAN single point with band energies, 3 runs (12 atoms, 36 k-points): from 15 s (bands at 7 k-points) to 32 s (bands at 57 k-points) on 4 vCPUs (Intel Xeon), summing to 67 s.", "HSEsol single point with band energies (12 atoms, 64 k-points, bands at 1 k-point): 68 s on 16 vCPUs (Intel Xeon).", "Together these used 3.4 vCPU-hours."]}}